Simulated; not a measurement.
{"formula": "RuB4", "space_group": "Pmmn", "property": "Mössbauer parameters", "of": {"nucleus": "99Ru"}, "method": {"name": "r²SCAN", "program": "dft", "known_error": "In our tests its isomer shifts missed 11 measured ones by 0.06 mm/s on average, of a range of 1.9."}, "notes": ["The parameters are for atoms at rest. Velocities are for the γ ray of 89.4 keV. The coupling is eQVzz, for the excited level's tabulated quadrupole moment Q of +231 mb (Stone, IAEA, INDC(NDS)-0833, 2021).", "The isomer shift is against Ru metal, from the density at the nucleus by a straight line that is fitted to the measured shifts of 11 sites. Four of those are complex ions, which we calculated in salts of our own choice. We haven't compared this nucleus's calculated couplings with measured ones."], "values": {"sites": {"Ru": {"isomer_shift_mm_per_s": -0.11, "quadrupole_coupling_mm_per_s": -0.47, "Vzz_1e21_V_per_m2": -6.05, "asymmetry": 0.67, "Vzz_axis": "along b"}}}, "structure": {"origin_choice": 2, "cell": {"a": 2.872, "b": 7.048, "c": 3.987}, "sites": [["Ru", "2a", 0.25, 0.25, 0.0003], ["B", "4e", 0.25, 0.0965, 0.5172], ["B", "4e", 0.25, 0.5459, 0.1891]], "relaxed_in": "r²SCAN", "starting_structure": "a calculated one from the Open Quantum Materials Database"}, "ground_state": {"method": "r²SCAN", "program": "dft", "energy_above_hull_meV_per_atom": 98, "magnetic_order": "none"}, "notes_on_the_results": {"notes": ["By Löwdin's projections, Ru's d orbitals hold 7.08 electrons, and dxy + dx²−y² − (dxz + dyz)/2 − dz² is +0.14, with z along the axis of Vzz. These counts move charge from anions to cations, so they compare only between sites with like neighbours, and to about 0.03 electron. A positive imbalance makes Vzz more positive, but uneven p orbitals, which aren't counted, often outweigh it."]}, "run_times": {"this_property": ["r²SCAN single point with electric field gradients, 2 runs (10 atoms): 7 s (2,352 k-points) and 11 s (4,800 k-points) on 16 vCPUs (AMD EPYC).", "r²SCAN single point (10 atoms, 1,080 k-points): 12 s on 4 vCPUs (AMD EPYC).", "Together these used 5.6 vCPU-minutes."]}}